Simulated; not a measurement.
{"formula": "KCa2BiCl8", "space_group": "P2/m", "property": "effective masses", "method": {"name": "r²SCAN+rVV10 without spin–orbit coupling or phonons, as the bare bands' conductivity masses, averaged over each edge's carriers at 300 K", "program": "The DFT code and BoltzTraP2 26.3.1", "known_error": "Without spin–orbit coupling, masses in compounds of Tl, Pb, Bi, Po or At can be far off, and in our tests on two lead chalcogenides were about four times the measured ones or more."}, "notes": ["A carrier's mass is the harmonic mean over directions.", "The distance to the next band is the least at one k-point, among the states within 0.1 eV of the edge.", "Spin–orbit coupling on its heavy atoms can change the masses markedly.", "Values are capped at 50 mₑ. A heavier mass is only rough, and the interpolation's noise can make it far too light.", "Coordinates of k are in the reciprocal axes of the conventional cell.", "The remaining notes are on the crystal's structure and ground state.", "Without spin–orbit coupling, the gap in r²SCAN+rVV10 of a compound of Pb, Bi or Po can be far wider than the real one, as it is in PbTe and Bi₂Te₃.", "With spin–orbit coupling a gap in r²SCAN+rVV10 is usually too narrow, so it needn't be nearer the real one than the gap without."], "values": {"electron_mass_mₑ": 1.1, "electron_masses_by_direction_mₑ": {"along [10−1]": 0.38, "at 2° from [101]": 6.4, "along b": "over 50"}, "electron_density_of_states_mass_mₑ": 3.2, "effective_density_of_conduction_states_at_300_K_per_cm3": 1.4e+20, "conduction_bottom_at": "zone-boundary point k = (0.5, 0.5, 0)", "distance_to_the_next_conduction_band_eV": 0.34, "hole_mass_mₑ": 2.3, "hole_masses_by_direction_mₑ": {"at 19° from [101]": 1.3, "at 22° from [10−1]": 2.9, "along b": 5.7}, "hole_density_of_states_mass_mₑ": 5.4, "effective_density_of_valence_states_at_300_K_per_cm3": 3.1e+20, "valence_top_at": "zone-boundary point k = (0.5, 0.5, 0)", "distance_to_the_next_valence_band_eV": 0.1}, "structure": {"cell": {"a": 6.286, "b": 8.515, "c": 6.554, "beta": 90.15}, "sites": [["K", "1a", 0, 0, 0], ["Ca", "2l", 0.5, 0.2444, 0.5], ["Bi", "1b", 0, 0.5, 0], ["Cl", "2m", 0.2673, 0, 0.6308], ["Cl", "2n", 0.2564, 0.5, 0.6554], ["Cl", "4o", 0.2544, 0.2753, 0.1577]], "relaxed_in": "r²SCAN+rVV10", "starting_structure": "a calculated one from the Alexandria database"}, "ground_state": {"method": "r²SCAN+rVV10", "program": "dft", "energy_above_hull_meV_per_atom": 52, "magnetic_order": "none"}, "notes_on_the_results": {"notes": ["Electrons, whose edge lies at the zone-boundary point k = (0.5, 0.5, 0): 0.38 mₑ along [10−1], 6.38 at 2° from [101] and 320 along b, with a harmonic mean of 1.08. Their density-of-states mass, with all bands and valleys, is 3.21 mₑ. At the edge's own wavevector, the next band lies 0.83 eV higher. Among the states within 0.1 eV of the edge, that vertical distance falls to about 0.34 eV."]}, "run_times": {"this_property": ["r²SCAN+rVV10 single point with band energies, 5 runs (12 atoms, 36 k-points): from 10 s (bands at 52 k-points) to 28 s (bands at 320 k-points) on 16 vCPUs, summing to 76 s.", "BoltzTraP2, band interpolation and Boltzmann transport (12 atoms, 6 bands, 550 irreducible k-points): 4 s on 4 vCPUs (Intel Xeon).", "Together these used 21 vCPU-minutes."]}}